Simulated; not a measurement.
{"formula": "BaCa3F8", "space_group": "Pm-3m", "property": "elastic stiffness", "method": {"name": "r²SCAN, from the stresses under strains of about 1% with the atoms relaxed, at 0 K", "program": "dft", "known_error": "In our tests of r²SCAN on semiconductors and insulators without moments, the bulk modulus was typically 6% from the measured one (167 crystals), and the shear modulus 4%, mostly too high (57)."}, "notes": ["The constants are the independent ones, in Voigt's notation.", "The first three moduli are a polycrystal's, as Hill's means of Reuss's and Voigt's bounds, and they give the sound speeds and the Debye temperature. The hydrostatic bulk modulus is a single crystal's, in the limit of zero pressure. The minimum conductivity is Cahill's estimate of what vibrations alone would carry in the same solid fully disordered, at high temperature, and isn't the crystal's.", "An elastically stable crystal can still have unstable vibrations.", "The remaining notes are on the crystal's structure and ground state.", "The gap of a halide in r²SCAN is typically 25 to 35% too narrow, by our tests."], "values": {"bulk_modulus_GPa": 79.5, "shear_modulus_GPa": 34.9, "young_modulus_GPa": 91.3, "poisson_ratio": 0.31, "elastically_stable": true, "elastic_constants_GPa": {"C11": 143, "C12": 48.0, "C44": 28.4}, "density_g_per_cm3": 3.78, "hydrostatic_bulk_modulus_GPa": 79.5, "bulk_modulus_bounds_GPa": [79.5, 79.5], "shear_modulus_bounds_GPa": [33.8, 36.0], "universal_anisotropy_index": 0.32, "bulk_over_shear_modulus": 2.28, "young_moduli_along_x_y_z_GPa": [119, 119, 119], "linear_compressibilities_along_x_y_z_per_TPa": [4.19, 4.19, 4.19], "longitudinal_sound_speed_km_per_s": 5.77, "transverse_sound_speed_km_per_s": 3.04, "mean_sound_speed_km_per_s": 3.4, "debye_temperature_K": 410, "minimum_lattice_thermal_conductivity_W_per_m_K": 1.1}, "structure": {"cell": {"a": 5.643}, "sites": [["Ba", "1a", 0, 0, 0], ["Ca", "3c", 0, 0.5, 0.5], ["F", "8g", 0.2632, 0.2632, 0.2632]], "relaxed_in": "r²SCAN", "starting_structure": "a calculated one from the Alexandria database"}, "ground_state": {"method": "r²SCAN", "program": "dft", "energy_above_hull_meV_per_atom": 57, "magnetic_order": "none"}, "run_times": {"this_property": ["r²SCAN relaxation in a fixed cell for the elastic constants, 2 runs (12 atoms, 5×5×5 k-mesh, 3 steps): 7 s each on 16 vCPUs (AMD EPYC)."]}}